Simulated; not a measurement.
{"property": "core-level binding energies and their shifts (XPS)", "surface": "AlN(0001), with OH on three in four of the top Al atoms and H₂O on the rest", "species": "HfCl4 (hafnium tetrachloride), after a reaction on the surface. It is split into Cl3Hf (bonded to the surface's O) and Cl (with no bond to the surface). Within the adsorbate 1 Hf–Cl bond opened. Within the slab 2 O–H bonds opened and 2 O–H bonds formed.", "structure_from": "r²SCAN+rVV10 in our DFT code relaxed it, after a search with a learned potential. That search was for the whole adsorbate and met this product on the way, so other products may lie lower, and the barrier to it wasn't calculated. In that functional it lies at -2.51 eV from the clean slab and the free adsorbate.", "series": ["Core levels of the products of the adsorption of the compounds MCl4 on AlN(0001), with OH on three in four of the top Al atoms and H₂O on the rest, changing the central atom M", "Core levels of the products of the adsorption of HfCl4 on hydroxylated (0001) faces of semiconductors, changing the compound", "Core levels of the products of the adsorption of HfCl4 on AlN(0001), changing how the surface is ended"], "slab": "The slab was cut from the bulk crystal, with 4 bilayers, and H on three in four of the back's N atoms, which fills its bands. The lowest 2 bilayers and those H are held. The top's arrangement is the lowest in DFT of several that annealing with the learned potential PET-MAD-S proposed. Here its cell has 48 N, 48 Al, 24 H, 12 O, Hf and 4 Cl in all, on 1.00 nm², which makes 1.00 of the added species per nm². The slab is undoped, so the field of the crystal's spontaneous polarisation isn't screened by carriers. Its lowest empty level lies at its back, which narrows its gap and can take an adsorbate's electron. The clean face is metastable, as a rearranged form of a slab of 132 atoms lies about 2.1 eV lower in r²SCAN+rVV10.", "definition": "A binding energy is the energy that takes one electron out of that atom's core shell, with the other electrons relaxed and the nuclei held, as in the main line of an X-ray photoelectron spectrum (XPS). It counts from the clean face's vacuum level, with the substrate's own lines held where they are on the clean face, as spectra are aligned in practice. A measured spectrum counts from the sample's Fermi level, and so lies several eV lower, so it's the distances between the lines here, the substrate's included, that compare with one. A shift is this line less the other, so that a positive one is a higher binding energy. Its initial-state part is the change in the depth of the shell's Kohn–Sham level without a hole, and its final-state part is the rest, which is negative where the hole is better screened. Satellites, multiplets and vibrations are left out.", "method": "Plane-wave PAW DFT in VASP 6.6.1, in r²SCAN, HSE06 and PBEsol, all on that one structure, with a cutoff of 450 eV, real-space projectors, Gaussian smearing of 0.05 eV, the Γ point, and the Coulomb kernel cut off across the vacuum. The PAW files are N_GW, Al_GW, H, O, Hf_sv_GW and Cl_GW. Each energy is the difference of two self-consistent total energies, with and without the hole (ΔSCF). The hole is spherical and has no spin, and the rest of the core is frozen. The runs have no spin. The electron leaves the slab. Our own classical correction turns the thin slab, with a hole in every cell, into a thick solid with one hole. It treats the hole as a charge in a layered dielectric (after Komsa and Pasquarello, Phys. Rev. Lett. 110, 095505, 2013), whose permittivity is the slab's own answer to a field in r²SCAN. With a hole the bands' fillings are held, with few or no empty bands, so VASP's warnings of too few bands and of their order are expected. The energy is minimised until a step gains under 3 meV, or for at most 16 steps (twice, if those still gain over 30), in PBEsol from the ground state's orbitals, and then in each other functional from the last one's. That aims at the state which grows out of the ground state, though where the hole pulls an empty level down, electrons can drift into it. Charges are Bader's, from critic2, and count the hole's own. They're only a rough guide to a shift, since a hole makes its atom's basin swell, and the border between two atoms of one element moves easily. So a species' gain of Bader electrons overstates what the hole draws from the slab, most of all where its atom is bonded to the surface. A bond here is a distance within about 0.4 Å of the sum of two covalent radii.", "scale": "The calculation gives only differences, so each functional is made to match one measured line of each element, which no shift depends on: Hf 4f7/2 at 14.2 eV from the Fermi level in hafnium (as given by the X-Ray Data Booklet), with HSE06 made to match r²SCAN on HfCl4 gas instead; Cl 2p3/2 at 207.39 eV in HCl gas (as given by Beach, 1985); O 1s at 539.9 eV in H2O gas (as given by Ozaki et al., 2016); Al 2p3/2 at 72.7 eV from the Fermi level in aluminium (as given by Preobrajenski et al., 2021), with HSE06 made to match r²SCAN on AlCl3 gas instead; N 1s at 405.52 eV in NH3 gas (as given by Jana and Herbert, 2023). ", "known_errors": "Our lab check was on OH, water and small molecules on oxides, half of them on TiO₂. r²SCAN missed 14 measured shifts between two lines of one element in one sample by 0.30 eV on average, or 11% of their mean size (HSE06 by 0.31 eV and PBEsol by 0.29 eV), and by 1.1 at most, and had the right sign in 14 of the 14 of 0.2 eV or more. It missed 4 distances between lines of unlike elements by 0.34 eV on average, or 0.16% (HSE06 by 0.26 eV and PBEsol by 0.53 eV), and by 0.5 at most. That met our own marks. It had no case like this one, with such a species on this sort of substrate, so these values' errors may be larger. A transition metal's own line in a compound is less sure: r²SCAN missed 6 measured shifts of Ti, Cr, Fe and Co between gases by 0.45 eV on average, or 18% (HSE06 by 0.30 eV). The scale of Hf and Al is set in a metallic crystal, and carries over to other materials less well. On such scales r²SCAN's binding energies of gases were off from measurements by -0.1 to +0.1 eV for Sn, -1.2 to -0.3 eV for Ti, -1.1 to -0.3 eV for Cr, +0.3 to +0.4 eV for Fe and +0.2 to +0.9 eV for Co (at most 0.3%), and no other element was tested. A distance between such a line and another element's has that error too, and shifts between like compounds should be surer. On the molecules by which we chose the PAW files, r²SCAN's shifts differed on average from those of all-electron PySCF, whose whole core relaxes, by 0.04 eV for Hf (2%; 3 molecules; 0.25 eV in the final-state part alone), 0.09 eV for Cl (3%; 7 molecules; 0.03 eV in the final-state part alone), 0.03 eV for O (2%; 8 molecules; 0.05 eV in the final-state part alone), 0.15 eV for Al (6%; 6 molecules; 0.09 eV in the final-state part alone) and 0.04 eV for N (1%; 8 molecules; 0.02 eV in the final-state part alone). In tests on a few insulators and semiconductors, a line moved by 0.03 eV on average and 0.16 at most with the holes twice as far apart, at the same coverage (21 holes, in PBEsol); by 0.03 eV on average and 0.10 at most with a thicker slab (9 holes, in PBEsol); by 0.01 eV on average and 0.08 at most with a finer k-mesh (15 holes, in PBEsol); by 0.03 eV on average and 0.13 at most with a cutoff of 600 eV and exact projectors (9 holes, in r²SCAN). Between our thin slabs of one compound, the distance of the substrate's own lines from each other varies by up to about 0.4 eV (0.7 in SrTiO₃). No shift of a surface species from a free molecule was checked against measurements, and such a one also has the error of the face's vacuum level. The lines are for this coverage, and include the field of the species in the other cells. In three PBEsol tests outside metals, a quarter of the coverage moved a line by 0.14 to 0.37 eV, or 14 to 27% of the species' change to the vacuum level. A line also depends on its structure: bonds 0.02 Å shorter moved one molecule's Hf 4f by 0.22 eV.", "substrate": {"about": "Its own lines are of a hole on one atom near the clean slab's middle, which is only 5 Å under its outermost atoms, moved by their initial-state shifts to the mean of that element's atoms there.", "doubt": "This polar slab has a field of its own, which tilted the inner levels by about 0.38 eV a bilayer in a PBEsol test of one ending. That lowers the top's lines against the substrate's own by roughly 0.55 eV, which isn't taken out, and can be most of a shift.", "binding_energy_eV": {"Al 2p3/2": {"r²SCAN": 78.52, "HSE06": 78.49, "PBEsol": 78.33}, "N 1s": {"r²SCAN": 401.79, "HSE06": 401.89, "PBEsol": 401.9}}, "standard_deviation_of_those_atoms'_levels_in_r²SCAN_eV": {"Al": 0.2, "N": 0.04}, "electronic_permittivity_in_the_slab's_middle_in_r²SCAN": 4.3, "change_of_the_vacuum_level_from_the_clean_face's_in_r²SCAN_eV": 1.79}, "lines": [{"line": "Hf 4f7/2", "atom": "Hf1", "which_is": "Hf in Cl3Hf, bonded to 3 Cl, and to 3 O of the surface", "atoms_like_it_with_itself": 1, "bond_lengths_ang": {"Cl": [2.38, 2.39, 2.4], "surface O": [2.16, 2.17, 2.18]}, "height_over_the_clean_face's_outermost_heavy_atom_ang": 1.4, "binding_energy_eV": {"r²SCAN": 21.96, "HSE06": 21.97, "PBEsol": 21.51}, "shifts": [{"from": "free HfCl4's Hf bonded to 4 Cl", "eV": {"r²SCAN": -2.31, "HSE06": -2.3, "PBEsol": -2.38}, "initial-state_part_in_r²SCAN_eV": -1.28, "final-state_part_in_r²SCAN_eV": -1.03}], "in_r²SCAN": {"bader_charge_without_and_with_the_hole_e": [2.55, 2.6], "species'_gain_of_bader_electrons_with_the_hole": 0.34, "correction_for_the_hole's_images_already_included_eV": 3.66}}, {"line": "Cl 2p3/2", "atom": "Cl2", "which_is": "Cl in Cl3Hf, bonded to Hf", "atoms_like_it_with_itself": 3, "bond_lengths_ang": {"Hf": [2.4]}, "hydrogen_bonds": ["accepted from O, 2.16 Å from the H"], "height_over_the_clean_face's_outermost_heavy_atom_ang": 2.6, "binding_energy_eV": {"r²SCAN": 203.17, "HSE06": 203.16, "PBEsol": 203.2}, "shifts": [{"from": "free HfCl4's Cl bonded to Hf", "eV": {"r²SCAN": -2.96, "HSE06": -2.99, "PBEsol": -2.93}, "initial-state_part_in_r²SCAN_eV": -1.93, "final-state_part_in_r²SCAN_eV": -1.03}], "in_r²SCAN": {"bader_charge_without_and_with_the_hole_e": [-0.64, 0.08], "species'_gain_of_bader_electrons_with_the_hole": 0.19, "range_of_the_like_atoms'_initial-state_shifts_from_this_one_eV": [-0.02, 0.03], "correction_for_the_hole's_images_already_included_eV": 3.74}}, {"line": "Cl 2p3/2", "atom": "Cl3", "which_is": "Cl (which has no bond to the surface)", "atoms_like_it_with_itself": 1, "hydrogen_bonds": ["accepted from O, 1.92 Å from the H", "accepted from O, 2.02 Å from the H", "accepted from O, 1.85 Å from the H"], "height_over_the_clean_face's_outermost_heavy_atom_ang": 2.0, "binding_energy_eV": {"r²SCAN": 202.14, "HSE06": 202.06, "PBEsol": 202.25}, "shifts": [{"from": "free HfCl4's Cl bonded to Hf", "eV": {"r²SCAN": -3.99, "HSE06": -4.09, "PBEsol": -3.89}, "initial-state_part_in_r²SCAN_eV": -2.98, "final-state_part_in_r²SCAN_eV": -1.01}], "in_r²SCAN": {"bader_charge_without_and_with_the_hole_e": [-0.69, 0.06], "species'_gain_of_bader_electrons_with_the_hole": 0.22, "correction_for_the_hole's_images_already_included_eV": 3.66}}, {"line": "O 1s", "atom": "O4", "which_is": "surface O bonded to H and Al, and to Hf of the species", "atoms_like_it_with_itself": 3, "bond_lengths_ang": {"H": [1.0], "Al": [1.79], "species Hf": [2.16]}, "hydrogen_bonds": ["donated to O, 1.77 Å from the H"], "height_over_the_clean_face's_outermost_heavy_atom_ang": 0.0, "binding_energy_eV": {"r²SCAN": 536.71, "HSE06": 536.69, "PBEsol": 536.63}, "in_r²SCAN": {"bader_charge_without_and_with_the_hole_e": [-1.49, -0.9], "range_of_the_like_atoms'_initial-state_shifts_from_this_one_eV": [-0.11, 0.03], "correction_for_the_hole's_images_already_included_eV": 3.43}}, {"line": "O 1s", "atom": "O5", "which_is": "surface O bonded to H and Al", "atoms_like_it_with_itself": 1, "bond_lengths_ang": {"H": [0.97], "Al": [1.74]}, "hydrogen_bonds": ["donated to Cl, 2.11 Å from the H", "accepted from O, 1.44 Å from the H"], "height_over_the_clean_face's_outermost_heavy_atom_ang": -0.1, "binding_energy_eV": {"r²SCAN": 535.91, "HSE06": 535.83, "PBEsol": 535.88}, "in_r²SCAN": {"bader_charge_without_and_with_the_hole_e": [-1.48, -0.87], "correction_for_the_hole's_images_already_included_eV": 3.41}}, {"line": "O 1s", "atom": "O6", "which_is": "surface O bonded to 2 H and Al", "atoms_like_it_with_itself": 1, "bond_lengths_ang": {"H": [1.02, 1.05], "Al": [1.79]}, "hydrogen_bonds": ["donated to O, 1.44 Å from the H", "donated to Cl, 1.85 Å from the H"], "height_over_the_clean_face's_outermost_heavy_atom_ang": -0.1, "binding_energy_eV": {"r²SCAN": 537.14, "HSE06": 537.09, "PBEsol": 537.04}, "in_r²SCAN": {"bader_charge_without_and_with_the_hole_e": [-1.47, -0.88], "correction_for_the_hole's_images_already_included_eV": 3.41}}, {"line": "O 1s", "atom": "O7", "which_is": "surface O bonded to 2 H and Al", "atoms_like_it_with_itself": 1, "bond_lengths_ang": {"H": [0.98, 1.1], "Al": [1.81]}, "hydrogen_bonds": ["donated to O, 1.37 Å from the H", "donated to Cl, 2.16 Å from the H"], "height_over_the_clean_face's_outermost_heavy_atom_ang": 0.0, "binding_energy_eV": {"r²SCAN": 537.7, "HSE06": 537.66, "PBEsol": 537.56}, "in_r²SCAN": {"bader_charge_without_and_with_the_hole_e": [-1.44, -0.88], "correction_for_the_hole's_images_already_included_eV": 3.42}}], "agreement_of_the_functionals": {"shifts_whose_sign_they_agree_on": 3, "shifts_whose_sign_they_disagree_on": 0, "their_mean_span": "0.11 eV, or 4% of the shifts' mean size"}, "clean_face's_top_atoms'_binding_energies_in_r²SCAN_eV": ["O bonded to H and Al, 0.0 Å deep: 536.32", "O bonded to 2 H and Al, 0.0 Å deep: 538.47"], "structure": {"about": "In Å, with z along the outward normal. The atoms with lines are numbered, and the rest of the species and the slab's nearest atoms follow.", "cell_ang": [[10.752, 0.0, 0.0], [-5.376, 9.311, 0.0], [0.0, 0.0, 24.0]], "atoms": ["Hf1 0.00 0.00 0.00", "Cl2 -2.09 0.11 1.16", "Cl3 -1.82 -3.36 0.65", "O4 -0.84 1.38 -1.44", "O5 -3.32 -6.21 -1.48", "O6 -1.12 -5.11 -1.46", "O7 -3.71 -0.50 -1.43", "Cl 0.92 1.91 1.12", "Cl 1.26 -1.63 1.19", "H -3.69 -6.63 -0.69", "H -3.17 -0.14 -0.70", "H -0.90 2.33 -1.14", "H -1.14 -4.43 -0.69", "H -2.00 -5.67 -1.30", "H -3.82 -1.58 -1.29", "Al -3.62 -6.37 -3.18", "Al -0.94 1.38 -3.22", "Al -0.94 -4.84 -3.22", "Al -3.64 -0.19 -3.22", "H -1.21 -2.17 -0.72", "H -3.33 -3.30 -0.70", "O -0.85 -1.46 -1.36", "O 1.65 -0.09 -1.42", "H 1.61 -3.12 -0.68", "O -3.90 -2.95 -1.43", "H 0.61 -6.95 -1.21", "H 1.43 -5.49 -1.09", "H -0.69 -8.70 -0.96", "O -0.91 4.08 -1.43", "H 2.44 -0.55 -1.05", "N -1.83 -6.39 -3.82", "H -0.27 4.49 -0.84", "N -4.57 -1.72 -3.78"]}, "run_times": ["the ground state of a slab in VASP, in PBEsol and then r²SCAN and then HSE06, with its answer to a field (137 atoms): 907 s on 16 vCPUs (AMD EPYC).", "a core hole of a slab in VASP, in PBEsol and then r²SCAN and then HSE06, 7 runs (137 atoms): 589 to 994 s each on 16 vCPUs (AMD EPYC, Intel Xeon)."]}